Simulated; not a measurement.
{"formula": "La3Ni2Cu9", "space_group": "Immm", "property": "Bader charges", "method": {"name": "r²SCAN, with Bader's analysis of the density", "program": "our DFT code", "known_error": "In our tests on over 100 crystals, our DFT code's and VASP's mean charges of an element differed by 0.01 e in the median, and by about 0.3 e at most, in perchlorates, where our DFT code's match a calculation with all the electrons."}, "notes": ["Sites are numbered by element in the order of the structure's list, and are given only where an element's atoms differ by 0.05 e or more.", "A Bader charge is not an oxidation state: in a salt it's usually smaller, and in an alloy it also counts how the atoms share the space.", "Our own script averages the atoms' charges, and gives any maximum of the density on a bond between two like atoms of a non-metal or metalloid to those atoms.", "Electrons between the atoms, as in an electride, count as an atom's unless the density has a maximum there."], "values": {"mean_charges_e": {"La": 1.42, "Ni": -0.36, "Cu": -0.39}, "charges_of_unlike_sites_e": {"La1": 1.47, "La2": 1.39, "Cu1": -0.26, "Cu2": -0.35, "Cu3": -0.46}, "mean_basin_volumes_Å3": {"La": 20.8, "Ni": 14.3, "Cu": 15.5}}, "structure": {"cell": {"a": 4.159, "b": 9.108, "c": 12.188}, "sites": [["La", "2a", 0, 0, 0], ["La", "4i", 0, 0, 0.3079], ["Ni", "4h", 0, 0.1927, 0.5], ["Cu", "2d", 0.5, 0, 0.5], ["Cu", "8l", 0, 0.2782, 0.1118], ["Cu", "8l", 0, 0.345, 0.3271]], "relaxed_in": "r²SCAN", "starting_structure": "a calculated one from the Alexandria database"}, "ground_state": {"method": "r²SCAN", "program": "our DFT code", "energy_above_hull_meV_per_atom": 48, "magnetic_order": "none"}, "run_times": {"this_property": ["Our DFT code, r²SCAN single point with Bader charges (14 atoms, 400 k-points): 23 s on 16 vCPUs (AMD EPYC)."]}}